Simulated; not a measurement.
{"formula": "LiBaPu2N4", "space_group": "Cmcm", "property": "orbital make-up of the electronic states", "method": {"name": "r²SCAN, with Löwdin's projections of the states", "program": "our DFT code", "known_error": "In our tests on 61 crystals, our DFT code and VASP agreed within 0.05 eV on a centre and 1 point on a share nine times in ten, but another choice of orbitals often changes a share by 10 to 60% of itself, and typically moves a centre by 0.1 eV, or by 0.3 for an early metal's d and 0.7 for a metal's p."}, "notes": ["Our DFT code projects the states on free atoms' orbitals, made orthogonal by Löwdin's method, and our own script averages over energy, so counts and shares are approximate.", "A shell's centre is the mean energy of the middle 80% of its filled states, over all its element's atoms, and its marks are the means around their 10% and 90% points. Its count includes its share of the bonds, so a formally empty shell has one too.", "What a shell has below the lowest energy that is counted, as in the 2s bands of N, O and F, is left out, so its count can be short.", "Energies are from the Fermi level, and states are counted down to −12 eV, or −17 for Ba 5p. A shell may have gaps between its marks, so its centre is a mean and needn't be a level. Weight in a distant band can pull a mark far out, and the centre too.", "In reality the 5f states of Pu are much changed by spin–orbit coupling and by correlation, which are left out, so their figures are only a rough guide.", "Densities of states are of both spins, and are converged to about 5%, except beside narrow peaks and in dips. Those at the Fermi level are averaged over about 0.1 eV, so beside a steep edge they take in its tail.", "The rest of the states lies in shells that aren't named, such as most elements' outer s, or in no orbital, as between the atoms. Most metals' empty p shells aren't projected on, so their neighbours' counts and shares take in part of that weight.", "The empty d shell of Ba is projected on for the shares, and not for the counts.", "The d shells of Ba and Pu are wide enough to take in part of the neighbours' states, so their weight in the filled states and at the Fermi level can be too high.", "These states are calculated without spin–orbit coupling, which would split Ba 5p.", "The remaining notes are on the crystal's structure and ground state.", "A partly filled 5f shell has several states in r²SCAN, and a calculation can end in one that is up to 0.1 eV per atom above the lowest, with another gap and another ranking of the magnetic orders. In our tests, r²SCAN's volumes for metals with moments on plutonium ran from 6% too small to 10% too large.", "The ground state's moments on plutonium are the spins alone, without the orbital moments that spin–orbit coupling brings. The real moments on plutonium, and their order, may be quite different, and in many such metals they vanish.", "DFT can miss strong correlation in the 5f bands of plutonium, so the real states at the Fermi level may be quite different.", "r²SCAN can give a metal moments that are too large, or that the real one lacks, and can choose the wrong order."], "caution": "The crystal's structure or ground state is in some doubt; see the notes after the results.", "values": {"filled_shells": {"Ba 5p": {"electrons_per_atom": 5.9, "centre_eV": -12.65, "lower_mark_eV": -13.9, "upper_mark_eV": -11.2}, "Pu 6d": {"electrons_per_atom": 1.8, "centre_eV": -3.01, "lower_mark_eV": -4.3, "upper_mark_eV": -1.4}, "Pu 5f": {"electrons_per_atom": 5.0, "centre_eV": -1.35, "lower_mark_eV": -2.9, "upper_mark_eV": -0.4}, "N 2p": {"electrons_per_atom": 3.9, "centre_eV": -2.55, "lower_mark_eV": -3.8, "upper_mark_eV": -1.3}}, "states_at_the_fermi_level_per_eV_per_atom": 0.18, "mean_states_per_eV_per_atom_in_ranges_from_the_fermi_level": {"−1.5 to 0 eV": 0.73, "−0.3 to 0 eV": 0.4, "0 to 0.3 eV": 0.25, "0 to 1.5 eV": 0.45}, "shares_at_the_fermi_level_percent": {"Pu 5f": 69, "N 2p": 19, "Pu 6d": 7, "Ba 5d": 3, "the rest": 2}, "states_at_the_fermi_level_per_eV_per_atom_of_its_element": {"Ba 5d": 0.044, "Pu 6d": 0.052, "Pu 5f": 0.5, "N 2p": 0.068}}, "structure": {"cell": {"a": 3.573, "b": 11.628, "c": 11.475}, "sites": [["Li", "4c", 0, 0.1742, 0.25], ["Ba", "4c", 0, 0.8999, 0.25], ["Pu", "8f", 0, 0.3656, 0.5593], ["N", "4a", 0, 0, 0], ["N", "4c", 0, 0.5865, 0.25], ["N", "8f", 0, 0.2533, 0.0976]], "relaxed_in": "r²SCAN", "starting_structure": "a calculated one from the Alexandria database"}, "ground_state": {"method": "r²SCAN", "program": "our DFT code", "energy_above_hull_meV_per_atom": 0, "magnetic_order": "ferromagnetic"}, "notes_on_the_results": {"notes": ["Within 1.5 eV of the Fermi level the density of states, per eV and atom and averaged over about 0.1 eV, is highest (1.24) at −1.10 eV. It stays above half of that from −1.33 to −0.53 eV. Within 1.5 eV of the Fermi level it is lowest (0.18) at the Fermi level.", "The remaining notes are on the crystal's structure and ground state.", "The ground state's bands, in r²SCAN, touch or overlap only slightly, and that functional can close a real gap.", "Spin–orbit coupling takes the ground state's density of states at the Fermi level from 0.18 to 0.34 per eV per atom."]}, "run_times": {"this_property": ["Our DFT code, r²SCAN single point with density of states, 2 runs (16 atoms, 300 k-points, 2,166-point k-mesh for the density of states, spin-polarised): 3.9 to 4.1 min each on 16 vCPUs (Intel Xeon).", "Of these, the runs added for the analysis of the shells (methods run: r²SCAN) used 62 vCPU-minutes.", "Of these, the runs added for the analysis of the Fermi level (methods run: r²SCAN) used 65 vCPU-minutes.", "A calculation may also rest on runs that weren't added for it."]}}